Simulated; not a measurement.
{"material": "amorphous La₀.₇Al₀.₃O₁.₅ on monolayer WS₂", "family": "amorphous insulators on monolayer channels", "design": {"channel": "WS2", "host": "La", "guest": "Al", "share": 0.3, "nitrogen": 0}, "what": "one periodic stack of amorphous La₀.₇Al₀.₃O₁.₅ and monolayer WS₂, with two interfaces", "formula": "Al13La31W12H8O70S24", "method": "A stack is periodic, with one perfect trigonal prismatic sheet of 12 formula units between the two faces of a film of the insulator. The film was melted and quenched alone by the learned potential PET-MAD, with every mass set to 25 u, and four hydrogens on each face, which extra anions balance (two H₂O in an oxide). Restraints kept it within 21 Å, the anions apart, and each hydrogen on an anion near its face. That potential, with D3's dispersion, laid the sheet on the film and set the stack's height. Then r²SCAN+rVV10 relaxed its atoms for up to about eight steps at Γ, and r²SCAN at one other k-point lined up the sheet and the film's middle by the potentials at their atoms. The insulator's edges are medians over 6 cells of the glass alone, which PET-MAD quenched and r²SCAN relaxed. They are from PBE0 with 1/ε∞ of exact exchange, in one snapshot of PET-MAD's zero-point and 300 K vibrations. The sheet is cut from the 2H crystal, as r²SCAN+rVV10 relaxes that. Its edges are the free sheet's in HSE06, each moved as spin–orbit coupling moves r²SCAN's. The code is our DFT code, but for the crystal, the spin–orbit shifts and the glass's ε∞, which are VASP's.", "check_against_measurements": {"summary": "This method failed its check, against 20 barriers for holes by photoemission on MoS₂ and WS₂ of one or more layers. A change of insulator was 1.31 eV off (root mean square), where 0.5 was allowed and predicting no change gives 1.28. The values were 1.0 eV off, and the worst, one each of TiO₂ and ZnO, 2.5 eV. Three changes of channel on silica were 0.95 eV off, against 0.57. Six conduction edges by internal photoemission were from 0.4 eV too low to 1.4 eV too high. These figures are from before hydrogen was tethered to the anions in the melt. The channel's gap, which the barrier for electrons subtracts, is unchecked, as are the density, the permittivity and the bonds.", "properties": {}}, "caveats": ["The barriers rest on the dipoles of the film's faces, which the potential and the assumed amount of hydrogen set, and the standard errors leave that out. The potential feels no long-range field, and nothing keeps a film unpolarised. So a stack's barriers are for the film's middle, between faces whose own can differ by 2 eV. An insulator that is grown on a sheet may meet it quite differently, and its screening of the sheet's gap isn't included.", "A stack has a gap if r²SCAN gives it over 0.3 eV at its one k-point. The others are averaged in, and the mean is unsound if they are the majority.", "By our own rule, a cell is partly crystallised if its cations' strongest Bragg peak is over half a perfect crystal's. Glassy ones have 0.15 to 0.4 of it, and some lie between.", "The hybrid's gaps of these glasses can miss those of real films by about 2 eV either way. Silica's is 9.9 eV against a measured 8.9 (Afanas'ev and Stesmans, 2000).", "The quick quench leaves defects in some films, such as molecules of water, or silicon with under four anions."], "this_stack": {"electron_barrier_ev": 3.255, "hole_barrier_ev": 0.162, "r2scan_gap_at_one_k_point_ev": 1.163}, "mean_of_all_stacks": {"electron_barrier_ev": 3.271, "hole_barrier_ev": 0.147, "percent_with_a_gap": 100.0}, "partly_crystallised": false, "strongest_bragg_peak_of_the_cations": 0.197, "closest_pair_across_without_hydrogen": {"atoms": "S–O", "angstrom": 2.79}, "hydrogens_on_no_anion": 0, "oxygens_with_two_or_more_hydrogens": 0, "quench_ps": 15.0, "structure_from_learned_potential": {"lattice_angstrom": [[10.97, 0.0, 0.0], [-5.485, 9.5, 0.0], [0.0, 0.0, 24.568]], "sites_fractional": [["W", 0.1823, 0.6693, 0.0488], ["S", 0.8491, 0.3357, 0.9866], ["S", 0.8492, 0.3368, 0.114], ["W", 0.3499, 0.0046, 0.0492], ["S", 0.0153, 0.6691, 0.986], ["S", 0.0175, 0.6705, 0.1133], ["W", 0.1841, 0.1698, 0.0503], ["S", 0.8497, 0.8376, 0.986], ["S", 0.8498, 0.8364, 0.1128], ["W", 0.3494, 0.5024, 0.049], ["S", 0.0181, 0.1714, 0.9882], ["S", 0.0165, 0.1703, 0.1142], ["W", 0.5175, 0.8368, 0.0485], ["S", 0.182, 0.5021, 0.9857], ["S", 0.1843, 0.5049, 0.1127], ["W", 0.5159, 0.336, 0.0494], ["S", 0.1833, 0.0039, 0.9858], ["S", 0.1838, 0.0025, 0.1136], ["W", 0.6834, 0.6692, 0.0492], ["S", 0.3494, 0.3357, 0.9856], ["S", 0.3509, 0.3376, 0.1129], ["W", 0.8498, 0.0035, 0.0504], ["S", 0.5165, 0.6686, 0.9855], ["S", 0.5163, 0.6707, 0.112], ["W", 0.6835, 0.1699, 0.0502], ["S", 0.3498, 0.8373, 0.9851], ["S", 0.351, 0.8371, 0.1103], ["W", 0.85, 0.5029, 0.0501], ["S", 0.518, 0.1703, 0.9867], ["S", 0.5167, 0.1697, 0.1133], ["W", 0.0172, 0.8367, 0.0496], ["S", 0.6833, 0.5018, 0.9856], ["S", 0.6821, 0.5019, 0.113], ["W", 0.0159, 0.3371, 0.0505], ["S", 0.6842, 0.0041, 0.9863], ["S", 0.6814, 0.002, 0.1134], ["O", 0.7609, 0.6974, 0.6579], ["Al", 0.9157, 0.1148, 0.5847], ["La", 0.1456, 0.0432, 0.4962], ["O", 0.7093, 0.8734, 0.4178], ["La", 0.6375, 0.7807, 0.8586], ["La", 0.0289, 0.8688, 0.7746], ["O", 0.5372, 0.3282, 0.7702], ["La", 0.3348, 0.3091, 0.821], ["O", 0.9535, 0.9684, 0.7018], ["O", 0.2902, 0.9443, 0.3863], ["La", 0.5039, 0.7248, 0.3604], ["O", 0.4404, 0.7555, 0.5549], ["O", 0.014, 0.872, 0.5978], ["O", 0.4451, 0.2241, 0.6087], ["O", 0.8202, 0.6458, 0.2301], ["Al", 0.3071, 0.1863, 0.2757], ["O", 0.1754, 0.013, 0.2895], ["Al", 0.8845, 0.8689, 0.6416], ["O", 0.9286, 0.084, 0.5153], ["La", 0.3213, 0.5321, 0.4952], ["La", 0.6869, 0.4247, 0.6436], ["O", 0.183, 0.8766, 0.6972], ["La", 0.6857, 0.8662, 0.5087], ["La", 0.8996, 0.2997, 0.4949], ["O", 0.4541, 0.1933, 0.2455], ["Al", 0.7803, 0.384, 0.3973], ["O", 0.5264, 0.7177, 0.7322], ["O", 0.0473, 0.5269, 0.2519], ["O", 0.428, 0.4689, 0.4246], ["O", 0.6377, 0.0551, 0.5106], ["La", 0.5148, 0.3546, 0.5065], ["O", 0.6199, 0.1309, 0.8762], ["O", 0.572, 0.9812, 0.3412], ["O", 0.9691, 0.2344, 0.715], ["O", 0.7275, 0.4164, 0.5525], ["O", 0.8957, 0.5061, 0.4463], ["O", 0.8214, 0.2565, 0.7998], ["O", 0.3831, 0.7503, 0.4346], ["Al", 0.0619, 0.1494, 0.6942], ["La", 0.3208, 0.3366, 0.6178], ["O", 0.2748, 0.6048, 0.6485], ["O", 0.8085, 0.7848, 0.8113], ["O", 0.2428, 0.0618, 0.8018], ["O", 0.7902, 0.8472, 0.3179], ["La", 0.6541, 0.4222, 0.2615], ["O", 0.4565, 0.9939, 0.7654], ["O", 0.8648, 0.0744, 0.8801], ["O", 0.1494, 0.7562, 0.8095], ["O", 0.0832, 0.5002, 0.7593], ["O", 0.2839, 0.8103, 0.2306], ["O", 0.9465, 0.498, 0.8644], ["O", 0.5294, 0.5414, 0.8363], ["Al", 0.747, 0.1098, 0.8435], ["La", 0.9181, 0.6462, 0.5325], ["Al", 0.9122, 0.3783, 0.2861], ["O", 0.2783, 0.5502, 0.3334], ["O", 0.772, 0.709, 0.49], ["La", 0.6737, 0.3568, 0.8468], ["La", 0.8235, 0.7344, 0.3955], ["O", 0.0313, 0.7763, 0.3506], ["La", 0.1485, 0.6895, 0.4135], ["O", 0.5033, 0.9046, 0.6583], ["O", 0.1125, 0.4105, 0.4421], ["La", 0.2834, 0.5633, 0.2431], ["O", 0.0878, 0.2739, 0.8238], ["La", 0.5049, 0.0414, 0.4288], ["Al", 0.1546, 0.9645, 0.3588], ["La", 0.8121, 0.0583, 0.3482], ["La", 0.6861, 0.0454, 0.7161], ["O", 0.4048, 0.7692, 0.8454], ["La", 0.0438, 0.7397, 0.2577], ["La", 0.3764, 0.9946, 0.8544], ["O", 0.9828, 0.2813, 0.3163], ["O", 0.7485, 0.2679, 0.2527], ["La", 0.7035, 0.776, 0.2344], ["La", 0.5297, 0.0214, 0.2551], ["O", 0.2374, 0.2299, 0.7126], ["Al", 0.1078, 0.803, 0.6348], ["O", 0.4432, 0.2349, 0.8769], ["La", 0.0316, 0.4374, 0.6477], ["O", 0.6013, 0.3399, 0.4103], ["O", 0.4997, 0.5197, 0.2258], ["O", 0.0766, 0.8024, 0.4711], ["O", 0.3741, 0.2875, 0.3361], ["O", 0.0875, 0.0529, 0.3989], ["La", 0.6535, 0.5922, 0.7529], ["Al", 0.5074, 0.4114, 0.3773], ["O", 0.7569, 0.0228, 0.244], ["O", 0.8802, 0.2536, 0.5901], ["Al", 0.0103, 0.5838, 0.8], ["La", 0.3951, 0.1297, 0.714], ["La", 0.5431, 0.7004, 0.6382], ["La", 0.4931, 0.0358, 0.5834], ["O", 0.8613, 0.572, 0.7693], ["O", 0.6817, 0.9642, 0.8019], ["O", 0.6385, 0.2079, 0.6754], ["O", 0.0699, 0.1805, 0.6231], ["O", 0.4968, 0.7603, 0.2644], ["O", 0.2443, 0.8335, 0.589], ["O", 0.1375, 0.5406, 0.5517], ["La", 0.3353, 0.7546, 0.7409], ["Al", 0.2744, 0.6921, 0.5859], ["O", 0.9833, 0.6152, 0.6329], ["La", 0.1777, 0.3236, 0.3701], ["O", 0.7697, 0.2206, 0.4115], ["O", 0.5123, 0.4693, 0.6722], ["O", 0.3945, 0.1061, 0.497], ["O", 0.6272, 0.5604, 0.341], ["O", 0.2681, 0.2798, 0.5189], ["O", 0.2204, 0.2798, 0.2502], ["O", 0.7886, 0.9438, 0.61], ["O", 0.8421, 0.4556, 0.3326], ["Al", 0.9945, 0.3216, 0.7778], ["O", 0.4849, 0.5255, 0.5602], ["H", 0.1265, 0.2176, 0.2373], ["H", 0.4632, 0.4603, 0.194], ["H", 0.2888, 0.8197, 0.1913], ["H", 0.8057, 0.1173, 0.2293], ["H", 0.019, 0.1974, 0.8471], ["H", 0.9991, 0.5483, 0.8959], ["H", 0.3248, 0.6934, 0.8634], ["H", 0.8978, 0.1109, 0.9159]]}, "structure_after_r2scan": {"lattice_angstrom": [[10.97, 0.0, 0.0], [-5.485, 9.5, 0.0], [0.0, 0.0, 24.568]], "sites_fractional": [["W", 0.1974, 0.7051, 0.0481], ["S", 0.863, 0.3694, 0.9857], ["S", 0.8637, 0.3716, 0.1138], ["W", 0.3655, 0.0412, 0.0475], ["S", 0.0302, 0.7047, 0.9849], ["S", 0.0317, 0.7049, 0.1128], ["W", 0.1978, 0.2044, 0.0483], ["S", 0.8642, 0.8719, 0.9854], ["S", 0.8643, 0.8709, 0.1132], ["W", 0.3636, 0.5371, 0.048], ["S", 0.0312, 0.2063, 0.9863], ["S", 0.0319, 0.2052, 0.1134], ["W", 0.5325, 0.8724, 0.048], ["S", 0.1959, 0.537, 0.9844], ["S", 0.1987, 0.5396, 0.1123], ["W", 0.5305, 0.3707, 0.0477], ["S", 0.1967, 0.0378, 0.9839], ["S", 0.1991, 0.0388, 0.1125], ["W", 0.6977, 0.7038, 0.0489], ["S", 0.3639, 0.3705, 0.9835], ["S", 0.3635, 0.3702, 0.1113], ["W", 0.8637, 0.0383, 0.0498], ["S", 0.5316, 0.7041, 0.9847], ["S", 0.53, 0.7047, 0.1121], ["W", 0.6964, 0.2048, 0.0496], ["S", 0.3649, 0.8722, 0.984], ["S", 0.3666, 0.8748, 0.1101], ["W", 0.864, 0.5374, 0.0492], ["S", 0.5334, 0.2064, 0.9842], ["S", 0.5298, 0.2054, 0.1129], ["W", 0.0314, 0.8715, 0.0489], ["S", 0.6986, 0.5379, 0.9842], ["S", 0.6961, 0.5359, 0.1123], ["W", 0.0306, 0.3718, 0.0497], ["S", 0.698, 0.0398, 0.9858], ["S", 0.6958, 0.0377, 0.1132], ["O", 0.7555, 0.688, 0.6611], ["Al", 0.9096, 0.1024, 0.5856], ["La", 0.1458, 0.0371, 0.4958], ["O", 0.7129, 0.8651, 0.4175], ["La", 0.6198, 0.7655, 0.8525], ["La", 0.0202, 0.8574, 0.7749], ["O", 0.5261, 0.3103, 0.7734], ["La", 0.325, 0.2957, 0.8213], ["O", 0.9483, 0.9611, 0.7025], ["O", 0.2939, 0.9355, 0.3833], ["La", 0.4999, 0.7127, 0.3634], ["O", 0.434, 0.7457, 0.5565], ["O", 0.0065, 0.8602, 0.5993], ["O", 0.4429, 0.2145, 0.6069], ["O", 0.8198, 0.6288, 0.2272], ["Al", 0.3083, 0.1779, 0.2739], ["O", 0.1772, 0.0064, 0.2887], ["Al", 0.878, 0.8584, 0.6432], ["O", 0.9253, 0.072, 0.5166], ["La", 0.3174, 0.5218, 0.4967], ["La", 0.6829, 0.4147, 0.6404], ["O", 0.1745, 0.8608, 0.6986], ["La", 0.6811, 0.8537, 0.5088], ["La", 0.8935, 0.2905, 0.4961], ["O", 0.453, 0.1823, 0.2424], ["Al", 0.785, 0.3792, 0.3956], ["O", 0.5183, 0.7047, 0.7359], ["O", 0.043, 0.5079, 0.2469], ["O", 0.4269, 0.4651, 0.4215], ["O", 0.6349, 0.0442, 0.5103], ["La", 0.5174, 0.3511, 0.5048], ["O", 0.6149, 0.1219, 0.8809], ["O", 0.5734, 0.9691, 0.3418], ["O", 0.964, 0.2265, 0.7176], ["O", 0.73, 0.4021, 0.5486], ["O", 0.899, 0.5026, 0.4441], ["O", 0.818, 0.2527, 0.8041], ["O", 0.3839, 0.7425, 0.4368], ["Al", 0.0566, 0.1421, 0.6955], ["La", 0.3166, 0.3252, 0.6175], ["O", 0.2672, 0.592, 0.6485], ["O", 0.7985, 0.7733, 0.81], ["O", 0.2329, 0.0512, 0.8036], ["O", 0.806, 0.8442, 0.3168], ["La", 0.6525, 0.406, 0.2629], ["O", 0.4482, 0.9842, 0.766], ["O", 0.854, 0.0597, 0.882], ["O", 0.1414, 0.7481, 0.8131], ["O", 0.0789, 0.4932, 0.7634], ["O", 0.2783, 0.7929, 0.2283], ["O", 0.9398, 0.4977, 0.8694], ["O", 0.5259, 0.5245, 0.8383], ["Al", 0.7399, 0.1022, 0.8455], ["La", 0.9185, 0.638, 0.5319], ["Al", 0.9134, 0.3625, 0.2841], ["O", 0.2675, 0.5451, 0.3357], ["O", 0.7612, 0.6893, 0.4903], ["La", 0.6655, 0.349, 0.8476], ["La", 0.8291, 0.728, 0.3984], ["O", 0.0341, 0.7685, 0.3505], ["La", 0.1489, 0.6793, 0.413], ["O", 0.4931, 0.8939, 0.6601], ["O", 0.1101, 0.3985, 0.4428], ["La", 0.2792, 0.5471, 0.2459], ["O", 0.0815, 0.2668, 0.8271], ["La", 0.5068, 0.0343, 0.429], ["Al", 0.1572, 0.9568, 0.3578], ["La", 0.8136, 0.0471, 0.3475], ["La", 0.6814, 0.0389, 0.7153], ["O", 0.3881, 0.7546, 0.8472], ["La", 0.0382, 0.7189, 0.2601], ["La", 0.3672, 0.9808, 0.8524], ["O", 0.9895, 0.2687, 0.3128], ["O", 0.7471, 0.2503, 0.2531], ["La", 0.7, 0.7579, 0.2386], ["La", 0.5216, 0.9996, 0.2576], ["O", 0.2315, 0.22, 0.7143], ["Al", 0.0992, 0.7898, 0.6359], ["O", 0.4318, 0.2254, 0.8825], ["La", 0.0233, 0.4232, 0.6478], ["O", 0.6079, 0.3422, 0.4073], ["O", 0.501, 0.508, 0.2218], ["O", 0.0667, 0.7958, 0.4679], ["O", 0.3807, 0.2851, 0.3327], ["O", 0.0928, 0.0483, 0.3982], ["La", 0.6455, 0.5745, 0.7524], ["Al", 0.5107, 0.4102, 0.3749], ["O", 0.746, 0.0026, 0.2394], ["O", 0.8707, 0.2386, 0.5914], ["Al", 0.0034, 0.5751, 0.8033], ["La", 0.389, 0.1188, 0.713], ["La", 0.5365, 0.6896, 0.6397], ["La", 0.488, 0.0247, 0.582], ["O", 0.8531, 0.5586, 0.7725], ["O", 0.6731, 0.9607, 0.8021], ["O", 0.6363, 0.2041, 0.6772], ["O", 0.0639, 0.1741, 0.6246], ["O", 0.4913, 0.7452, 0.2663], ["O", 0.2351, 0.8216, 0.5895], ["O", 0.1304, 0.5321, 0.5509], ["La", 0.3257, 0.7433, 0.7396], ["Al", 0.267, 0.6812, 0.5865], ["O", 0.9749, 0.6022, 0.6335], ["La", 0.178, 0.3133, 0.3728], ["O", 0.7714, 0.2152, 0.4103], ["O", 0.5062, 0.4553, 0.673], ["O", 0.3944, 0.1001, 0.4957], ["O", 0.6299, 0.5583, 0.3378], ["O", 0.2685, 0.2753, 0.5175], ["O", 0.2262, 0.2726, 0.2442], ["O", 0.7818, 0.9324, 0.6115], ["O", 0.8497, 0.4476, 0.3302], ["Al", 0.9891, 0.3141, 0.7802], ["O", 0.4848, 0.5176, 0.5613], ["H", 0.1251, 0.2133, 0.2425], ["H", 0.4407, 0.4247, 0.2009], ["H", 0.2806, 0.8057, 0.1894], ["H", 0.7942, 0.1018, 0.2298], ["H", 0.0121, 0.1855, 0.8483], ["H", 0.9935, 0.5613, 0.8982], ["H", 0.298, 0.678, 0.8585], ["H", 0.8934, 0.1048, 0.9161]]}, "definitions": "The barrier for holes is the channel's valence edge less the insulator's, and that for electrons is the insulator's conduction edge less the channel's. By our own rule, the glass's valence edge passes over one filled level for every 20 anions, which in oxides usually puts it 0.2 to 0.7 eV under the highest, and with nitrogen can put it further. Its conduction edge passes over up to as many empty levels that are spread over fewer than ten atoms.", "run_times": ["r²SCAN and HSE06 on the channel in our DFT code, 2 runs (3 to 12 atoms): 22 to 28 s each on 16 vCPUs (AMD EPYC, Intel Xeon).", "melt, quench and vibrations of the glass with PET-MAD, 6 runs (100 atoms): 1,392 to 1,941 s each on 4 vCPUs (AMD EPYC).", "r²SCAN relaxation of the glass in our DFT code, 6 runs (100 atoms): 110 to 1,092 s each on 16 vCPUs (AMD EPYC, Intel Xeon).", "levels of the glass in our DFT code, once with HSE06 and twice with dielectric-dependent PBE0, 6 runs (100 atoms): 223 to 820 s each on 16 vCPUs (AMD EPYC, Intel Xeon).", "melt and quench of the film with PET-MAD, 16 runs (122 atoms): 1,803 to 2,709 s each on 4 vCPUs (AMD EPYC).", "relaxation of the sheet on the film with PET-MAD and D3, 16 runs (158 atoms): 371 to 807 s each on 4 vCPUs (AMD EPYC).", "r²SCAN+rVV10 relaxation of the stack in our DFT code, 16 runs (158 atoms): 86 to 162 s each on 16 vCPUs (AMD EPYC)."]}